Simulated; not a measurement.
{"formula": "AuTi2S4", "space_group": "Fd-3m", "property": "relaxed structure and formation energy", "method": {"name": "r²SCAN", "program": "dft", "known_error": "On compounds other than oxides and halides in our tests, it missed measured formation enthalpies by 0.06 eV per atom and volumes by 1.6% on average. Its competing phases and elements may have used any of our builds. Put on one zero, their energies agreed within 0.13 meV per atom in nine of ten, but about one magnetic run in fifty ended in another state."}, "notes": ["A learned potential took the relaxation's first steps, and DFT finished it. No distortion of lower symmetry was looked for, except any that an order of spins or orbitals brings, so the crystal may be unstable against one.", "The values with spin–orbit coupling rest on a further run, with no atom moved and the spins started along c. All the others leave it out.", "The hull is built from a list of measured and predicted phases of these elements, in the same method. Most of those were relaxed by a learned potential and then loosely by DFT, which in a few left the potential's cell as it was.", "In our tests the cohesive energies of 22 transition metals missed by 0.4 eV per atom on average, and a compound carries its elements' errors in proportion.", "The states at the Fermi level are averaged over about 0.1 eV.", "The formation energy is relative to fcc Au, ω-Ti (lower in r²SCAN than its usual form) and orthorhombic S₈.", "Our list of phases has no other structure of this formula, so none was compared.", "Without a U, r²SCAN can turn an insulating sulfide or selenide with moments into a metal, as r²SCAN did GaV₄S₈ in our tests, though most such metals had no gap in HSE06 either."], "caution": "Some of these results are doubtful; see the notes after them.", "structure": {"origin_choice": 2, "cell": {"a": 10.26}, "sites": [["Au", "8a", 0.125, 0.125, 0.125], ["Ti", "16d", 0.5, 0.5, 0.5], ["S", "32e", 0.2607, 0.2607, 0.2607]], "relaxed_in": "r²SCAN", "before_relaxation": {"source": "a guess, made by putting other elements into another crystal's structure, and relaxing or resizing it with learned potentials", "space_group": "Fd-3m", "origin_choice": 2, "cell": {"a": 10.24}, "sites": [["Au", "8a", 0.125, 0.125, 0.125], ["Ti", "16d", 0.5, 0.5, 0.5], ["S", "32e", 0.2603, 0.2603, 0.2603]]}}, "values": {"formation_energy_eV_per_atom": -1.196, "energy_above_hull_meV_per_atom": 88, "cohesive_energy_eV_per_atom": 4.71, "band_gap_eV": 0.0, "states_at_fermi_level_per_eV_per_atom": 0.4, "unenhanced_sommerfeld_coefficient_mJ_per_K2_per_mol_of_atoms": 0.95, "density_g_per_cm3": 5.18, "volume_Å3_per_atom": 19.28, "magnetic_order": "ferromagnetic", "kind_of_order_is_decided_in_this_method": true, "net_moment_μB_per_formula_unit": 0.89, "formation_energy_with_spin_orbit_eV_per_atom": -1.194, "band_gap_with_spin_orbit_eV": 0.0, "dimensions_of_bonding": 3, "is_polar": false, "nearest_neighbours_Å": {"Au–S": 2.41, "Ti–S": 2.46}, "neighbours": {"Au": "4 S at 2.41 Å [AuS₄ tetrahedron]", "Ti": "6 S at 2.46 Å [TiS₆ octahedron, angles 85 to 95°]", "S": "1 Au at 2.41 Å and 3 Ti at 2.46 Å"}, "shortest_distances_of_other_pairs_Å": {"Ti–Ti": 3.63}, "lowest_mixture_of_other_formulas": [{"formula": "TiS2", "space_group": "P-3m1", "share_of_atoms": 0.857, "formation_energy_eV_per_atom": -1.498, "structure_is_from": "the Materials Project"}, {"formula": "Au", "share_of_atoms": 0.143}], "energy_above_that_mixture_meV_per_atom": 88}, "notes_on_the_results": {"notes": ["Through its 4 S, Au shares corners with 12 Ti. Through its 6 S, Ti shares edges with 6 Ti, and corners with 6 Au.", "The relaxed crystal is itself among the listed phases, one built by analogy with a form of CuTi₂S₄.", "DFT often gives a metal weak moments that the real one lacks, so this one's may not be real.", "Its states at the Fermi level have no value with spin–orbit coupling, since the ground state and the further runs with it and without it don't all have the same net moment, which may or may not be the coupling's doing."]}, "run_times": {"relaxation_and_ground_state": ["The learned potential PET-MAD, first guess at the structure, which DFT may not use (14 atoms): 11 s on 4 vCPUs (AMD EPYC).", "r²SCAN single point, 4 runs (14 atoms): from 10 s (6×6×6 k-mesh, light settings) to 25 s (7×7×7 k-mesh, spin-polarised) on 4 vCPUs (AMD EPYC), summing to 69 s.", "r²SCAN single point, 2 runs (spin-polarised): 8 s (14 atoms, 8×8×8 k-mesh) and 22 s (28 atoms, 108 k-points, light settings) on 16 vCPUs (AMD EPYC).", "r²SCAN relaxation (14 atoms, 5×5×5 k-mesh, spin-polarised, 5 steps): 10 s on 16 vCPUs (AMD EPYC).", "r²SCAN single point, 4 runs (spin-polarised): from 28 s (14 atoms, 6×6×6 k-mesh, light settings) to 58 s (28 atoms, 256 k-points) on 16 vCPUs (AMD EPYC), summing to 2.8 min.", "r²SCAN single point with band energies (14 atoms, 8×8×8 k-mesh, bands at 47 k-points, spin-polarised): 12 s on 16 vCPUs (AMD EPYC).", "r²SCAN single point with density of states, 2 runs (14 atoms, 4×4×4 k-mesh, 8×8×8 k-mesh for the density of states, spin-polarised): 9 to 10 s each on 16 vCPUs (AMD EPYC).", "r²SCAN+SOC single point with density of states (14 atoms, 4×4×4 k-mesh, 8×8×8 k-mesh for the density of states): 28 s on 16 vCPUs (AMD EPYC).", "Together these used 76 vCPU-minutes."]}}